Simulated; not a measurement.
{"formula": "SrYCuSe3", "space_group": "P2_1/m", "property": "refractive index and optical absorption", "method": {"name": "r²SCAN+rVV10 by independent particles, moved to HSE06's gap, without excitons, local fields, phonons or spin–orbit coupling", "program": "dft", "known_error": "In our tests on 54 crystals with direct gaps over 1.2 eV, it missed the refractive index measured below the gap by 3% on average, while Abbe numbers were about a quarter too high, and absorption near the edge was often only half the measured."}, "notes": ["The onsets share the error of HSE06's gap. In our tests on 80 compounds of Cu or Ag, HSE06 missed the measured gap by 0.35 eV on average, and was usually too narrow.", "The remaining notes are on the crystal's structure and ground state.", "r²SCAN+rVV10 puts Cu's and Ag's filled d levels too high, so such a compound's gap is typically 0.6 to 1.1 eV too narrow, and can close."], "caution": "Some of these results are doubtful; see the notes after them.", "values": {"refractive_index_at_long_wavelengths": 2.51, "electronic_permittivity": 6.28, "refractive_index_at_589_nm": 2.72, "refractive_index_at_589_nm_by_polarisation": {"at 33° from a": 2.63, "along b": 2.75, "at 47° from c": 2.77}, "birefringence_at_long_wavelengths": 0.087, "birefringence_at_589_nm": 0.142, "abbe_number": null, "onset_of_direct_absorption_at_1_per_μm_eV": 2.38, "onset_above_band_gap_eV": 0.9, "onset_of_direct_absorption_at_10_per_μm_eV": 3.27, "direct_absorption_at_589_nm_per_μm": 0.32, "efficiency_of_an_ideal_solar_cell_0.5_μm_thick_by_direct_absorption_percent": 10.1}, "structure": {"cell": {"a": 8.497, "b": 4.057, "c": 8.975, "beta": 103.84}, "sites": [["Sr", "2e", 0.1886, 0.25, 0.2405], ["Y", "2e", 0.6744, 0.25, 0.1663], ["Cu", "2e", 0.079, 0.25, 0.5825], ["Se", "2e", 0.1005, 0.25, 0.8632], ["Se", "2e", 0.5624, 0.25, 0.8342], ["Se", "2e", 0.7781, 0.25, 0.4865]], "relaxed_in": "r²SCAN+rVV10", "starting_structure": "a calculated one from the Alexandria database"}, "ground_state": {"method": "r²SCAN+rVV10", "program": "dft", "energy_above_hull_meV_per_atom": 21, "magnetic_order": "none"}, "notes_on_the_results": {"notes": ["Every transition is moved up by 0.64 eV, which makes the least direct gap 1.49 eV, as in HSE06. That is also its band gap.", "The transition across r²SCAN+rVV10's least direct gap, at Γ, is forbidden or nearly so: its Kane energy 2|p|²/m is under 0.01 eV. The first transition at that point whose mean Kane energy is 1 eV or more lies 1.36 eV higher.", "Direct absorption that is under 1 per μm, but can still matter in a thick piece, begins at the least direct gap of 1.49 eV.", "Some polarisation reaches 1 per μm at 2.29 eV, and at 2.73 eV all of them do, a spread of 0.43 eV. The first polarisation lies at 25° from c and the last along b, 90° apart.", "Up to 8 eV, the mean ε₂, smoothed by 0.1 eV, has peaks of 6.0 at 3.6 eV, 6.6 at 4.9 eV and 8.6 at 7.5 eV.", "Light of 589 nm lies above the direct gap, so the index there is the real part of a complex one, which we haven't tested and which can change fast with the wavelength. The mean index rises by 0.1741 from 656 to 486 nm, for an Abbe number of 9.9, which doesn't count, since the crystal absorbs at or near those wavelengths.", "Sunlight (AM1.5G) offers 29.5 mA/cm² above the band gap of 1.49 eV, of which a film 500 nm thick on a mirror, with no reflection at its front, absorbs 9.5. With only the radiative loss of a perfect absorber with that gap, a film's efficiency would be 10.1%.", "The remaining notes are on the crystal's structure and ground state.", "The crystal lies 21 meV per atom above another structure of this formula, one built by analogy with a form of SrGdCuSe₃, in space group Pnma."]}, "run_times": {"this_property": ["HSE06 single point with band energies (12 atoms, 48 k-points, bands at 3 k-points): 23 s on 16 vCPUs (AMD EPYC).", "r²SCAN+rVV10 single point with independent-particle optics (12 atoms, 100 k-points, 50-point k-mesh for the optics, 163 bands, k·p interpolation between the k-points): 2.5 min on 4 vCPUs (Intel Xeon).", "r²SCAN+rVV10 single point with independent-particle optics (12 atoms, 100 k-points, 1 k-point for the optics, 39 empty bands): 83 s on 4 vCPUs (Intel Xeon).", "Together these used 22 vCPU-minutes."]}}